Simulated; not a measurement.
{"formula": "Bi2CuPtO6", "space_group": "P2_1/c", "property": "electric field gradients and quadrupole couplings", "method": {"name": "r²SCAN+U (U = 3 eV on Cu)", "program": "dft", "known_error": "In our tests on 74 crystals, none a known magnet or with a U, 83 quadrupole couplings lay typically 10% from the measured ones, but small ones can be far off, and in four salts with nearly degenerate d orbitals Fe's Mössbauer splittings were mostly 1.6 to 3 times too large."}, "notes": ["The gradients are for atoms at rest. Vzz is the tensor's principal value of largest size. A coupling is the size of eQVzz/h, for the isotope's tabulated quadrupole moment Q (Stone, IAEA, INDC(NDS)-0833, 2021, and for Bi arXiv:2503.19488). A site's number counts its element's sites in the structure's order. The gradients are calculated with harder PAW data than usual, which can change the gradients at elements other than Bi by about a tenth.", "Spin–orbit coupling is left out, which can move the gradients at and beside Bi and Pt. In our tests it moved some heavy elements' by next to nothing, and Bi's in Bi₂Se₃ by over half.", "The gradients are those of the magnetic state, whose order, uneven filling of the orbitals or slight distortion can give a site a gradient or an asymmetry that the structure's symmetry forbids. Where it makes a site's atoms differ, the largest is given. An NQR line leaves out the hyperfine field of that order, which would split it.", "The remaining notes are on the crystal's structure and ground state.", "In our tests on ten oxides and oxychlorides of divalent Cu, the gap in r²SCAN with a U missed measured ones by 0.4 eV on average, and was from 1.0 too narrow to 0.4 too wide.", "r²SCAN+U can choose the wrong magnetic order, or give one to a crystal that really has none.", "Where Cu is beyond divalent, the gap and the moments can be false: r²SCAN with a U gave both to LaCuO₃, whose films are paramagnetic metals (Wang et al., arXiv:2504.07369, 2025)."], "caution": "Some of these results are doubtful; see the notes after them.", "values": {"sites": {"Bi": {"Vzz_1e21_V_per_m2": -24.2, "asymmetry": 0.61, "Vzz_axis": "at 53° to its shortest bond (to O)", "isotope": "209Bi", "quadrupole_coupling_size_MHz": 247, "highest_NQR_line_MHz": 39.9}, "Cu": {"Vzz_1e21_V_per_m2": -13.4, "asymmetry": 0.14, "isotope": "63Cu", "quadrupole_coupling_size_MHz": 71.1, "highest_NQR_line_MHz": 35.7}, "Pt": {"Vzz_1e21_V_per_m2": null}, "O1": {"Vzz_1e21_V_per_m2": 9.62, "asymmetry": 0.38, "isotope": "17O", "quadrupole_coupling_size_MHz": 5.95, "highest_NQR_line_MHz": 1.74}, "O2": {"Vzz_1e21_V_per_m2": 8.3, "asymmetry": 0.73, "isotope": "17O", "quadrupole_coupling_size_MHz": 5.14, "highest_NQR_line_MHz": 1.42}, "O3": {"Vzz_1e21_V_per_m2": 10.5, "asymmetry": 0.49, "isotope": "17O", "quadrupole_coupling_size_MHz": 6.51, "highest_NQR_line_MHz": 1.87}}}, "structure": {"cell": {"a": 5.449, "b": 5.436, "c": 10.265, "beta": 121.08}, "sites": [["Bi", "4e", 0.2185, 0.0544, 0.7146], ["Cu", "2a", 0, 0, 0], ["Pt", "2d", 0.5, 0, 0.5], ["O", "4e", 0.1846, 0.6889, 0.004], ["O", "4e", 0.1931, 0.0558, 0.281], ["O", "4e", 0.3475, 0.219, 0.0705]], "relaxed_in": "r²SCAN+U (U = 3 eV on Cu)", "starting_structure": "a calculated one from the Alexandria database"}, "ground_state": {"method": "r²SCAN+U", "program": "dft", "energy_above_hull_meV_per_atom": 71, "magnetic_order": "antiferromagnetic"}, "notes_on_the_results": {"notes": ["In 10²¹ V/m², Vzz comes out as −6.55 (asymmetry 0.89) at Pt. That isn't given as a value, since it's what is left of large parts that cancel, on which our codes have disagreed.", "By Löwdin's projections, Bi's p orbital along the axis of Vzz holds 0.61 electrons, and the two across it 0.53 each on average. These counts move charge from anions to cations, so they compare only between sites with like neighbours, and to about 0.03 electron. In our tests an imbalance of under 0.2 electron followed the gradient poorly.", "Where the asymmetry is near 1, Vzz's sign and axis say little.", "The remaining notes are on the crystal's structure and ground state.", "The electrons with a U may settle in several states, and this is the lowest that a search found in this cell.", "The ground state's band edges weren't searched for again with spin–orbit coupling, so its gap with that may be too wide."]}, "run_times": {"this_property": ["r²SCAN+U single point with electric field gradients (40 atoms, 80 k-points, spin-polarised, 800 eV cutoff): 6.8 min on 16 vCPUs (AMD EPYC).", "r²SCAN+U single point (40 atoms, 80 k-points, spin-polarised): 1.8 min on 16 vCPUs (AMD EPYC).", "Together these used 2.3 vCPU-hours."]}}